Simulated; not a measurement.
{"formula": "Ba3Bi2O6", "space_group": "I4/mmm", "property": "thermal expansion", "method": {"name": "harmonic phonons by finite displacements in r²SCAN", "program": "Our DFT code for the forces and phonopy 4.13 for the interpolation, with our own scripts for the force constants and sums", "known_error": "In our tests of r²SCAN, 11 of 136 crystals with a measured structure had an imaginary mode, and in 7 crystals whose lowest mode was at 20i to 73i cm⁻¹, VASP's lay within 9 cm⁻¹ of it."}, "notes": ["Wavevectors q are in the reciprocal axes of the conventional cell.", "The vibrations are calculated without spin–orbit coupling, which can shift them with such heavy atoms."], "caution": "The crystal's structure or ground state is in some doubt; see the notes after the results.", "values": {"mean_linear_expansion_at_300_K_1e-6_per_K": null}, "structure": {"cell": {"a": 4.569, "c": 20.377}, "sites": [["Ba", "2a", 0, 0, 0], ["Ba", "4e", 0, 0, 0.1808], ["Bi", "4e", 0, 0, 0.4067], ["O", "4e", 0, 0, 0.3041], ["O", "8g", 0, 0.5, 0.0927]], "relaxed_in": "r²SCAN", "starting_structure": "a calculated one, made by putting other elements into a structure from the Materials Project or the Crystallography Open Database and relaxing it with the learned potential PET-OMat"}, "ground_state": {"method": "r²SCAN", "program": "our DFT code", "energy_above_hull_meV_per_atom": 42, "magnetic_order": "none"}, "notes_on_the_results": {"notes": ["No expansion was calculated, since the quasi-harmonic approximation needs every phonon to be real.", "There are imaginary modes at 7 of the 10 wavevectors that were calculated. The lowest calculated mode is 97i cm⁻¹ at q = (1/2, 1/2, 0). It has 87% of its kinetic energy on O and 13% on Ba. O moves furthest. So the crystal would distort at 0 K, unless zero-point motion prevents it. Heat can make such a structure stable, which harmonic phonons can't show.", "The remaining notes are on the crystal's structure and ground state.", "The crystal lies 42 meV per atom above another structure of this formula, one built by analogy with a form of Ba₃Sb₂O₆, in space group P-1.", "At its size, the gap in r²SCAN is typically 20 to 40% too narrow, by our tests, and can be under half the real one."]}, "run_times": {"this_property": ["Our DFT code, r²SCAN single point (11 atoms, 512 k-points): 23 s on 4 vCPUs (Intel Xeon).", "Our DFT code, r²SCAN single point, 68 runs: from 15 s (11 atoms, 512 k-points) to 8.6 min (44 atoms, 128 k-points) on 16 vCPUs, summing to 2.9 h.", "Our DFT code, r²SCAN DFPT permittivity and Born charges with their ground state (11 atoms, 100 k-points, further k-points of its own for the field's response): 42 s on 16 vCPUs (AMD EPYC).", "phonopy, phonon spectrum and thermal properties from given force constants (11 atoms): 4 s on 4 vCPUs (AMD EPYC).", "phonopy, phonon density of states from given force constants (11 atoms): 3 s on 4 vCPUs (AMD EPYC).", "Together these used 46 vCPU-hours."]}}